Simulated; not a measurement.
{"material": "amorphous Nb₅₀Ti₅₀ oxide", "nominal_atomic_percent": {"Nb": 15.38, "O": 69.23, "Ti": 15.38}, "how_its_cells_were_made": "The learned potential PET-MAD-S 1.6 cooled 6 melts of about 104 atoms (starting temperature 3200 to 3800 K) at 69 to 83 K/ps, with its pressure corrected to DFT's, to 45% of their starting temperature, and then to 300 K in a few ps. VASP, in r²SCAN+rVV10 without spin, then relaxed each glass's atoms and volume at 0 K. Springs kept the hot anions from pairing. So fast a quench leaves more disorder than a real glass has, and the composition may really crystallise or unmix.", "cell": "Number 4 of 6. One cell's values scatter about the glass's.", "atoms_in_the_cell": {"Nb": 16, "O": 72, "Ti": 16}, "structure": {"method": "A learned potential's quench, last relaxed in r²SCAN+rVV10 by our DFT code.", "cubic_cell_side_angstrom": 10.984, "positions_angstrom": {"Nb": [[0.98, 5.39, 3.16], [4.36, 5.52, 8.81], [8.1, 9.53, 1.59], [3.38, 4.15, 1.03], [8.14, 9.7, 4.68], [10.47, 7.33, 5.13], [0.27, 10.8, 4.53], [0.95, 1.29, 1.56], [1.66, 3.53, 7.33], [4.76, 8.16, 2.11], [1.68, 0.35, 9.09], [7.2, 2.28, 4.75], [4.56, 0.8, 2.61], [7.28, 7.14, 6.68], [9.63, 6.88, 0.61], [9.25, 0.95, 7.57]], "O": [[5.38, 4.01, 8.41], [8.55, 10.72, 2.97], [5.25, 1.37, 0.86], [10.94, 7.17, 7.0], [6.09, 9.98, 9.47], [4.3, 1.4, 4.43], [9.15, 6.45, 4.17], [1.87, 9.38, 9.12], [0.33, 2.78, 6.12], [2.93, 4.97, 7.58], [9.77, 0.25, 5.65], [7.83, 2.24, 6.99], [0.01, 0.35, 8.16], [8.33, 8.17, 10.74], [8.06, 10.97, 0.38], [4.58, 9.14, 7.65], [8.93, 3.02, 4.67], [1.3, 8.46, 0.41], [7.25, 0.41, 5.11], [4.23, 3.1, 2.61], [2.59, 10.76, 7.38], [3.02, 7.45, 6.1], [6.59, 9.06, 5.92], [1.78, 0.65, 5.09], [0.38, 5.37, 5.0], [5.27, 0.69, 7.06], [7.5, 8.53, 3.33], [1.67, 2.36, 8.68], [1.02, 7.37, 3.75], [3.74, 9.95, 5.19], [6.98, 4.28, 3.22], [3.19, 7.37, 8.91], [4.33, 7.58, 3.98], [5.86, 3.08, 5.7], [6.32, 8.81, 0.95], [0.07, 1.61, 3.44], [1.15, 0.32, 10.92], [3.53, 0.95, 9.54], [1.85, 3.61, 3.97], [1.95, 2.85, 1.01], [7.16, 8.17, 8.24], [0.58, 10.41, 2.54], [2.68, 5.41, 2.18], [3.24, 4.87, 10.26], [3.98, 9.79, 10.98], [6.24, 1.6, 9.3], [8.4, 5.97, 1.54], [4.03, 4.94, 4.84], [1.16, 9.21, 5.42], [10.06, 9.09, 4.2], [5.64, 6.68, 9.83], [5.26, 4.27, 0.7], [10.65, 4.21, 2.75], [2.78, 0.73, 2.23], [5.94, 6.67, 2.35], [9.83, 8.64, 1.59], [0.23, 6.52, 1.63], [3.82, 7.31, 0.78], [5.11, 10.05, 2.76], [3.09, 2.57, 6.26], [5.39, 6.46, 7.17], [10.24, 1.83, 0.91], [0.14, 4.53, 8.0], [6.47, 1.77, 3.02], [9.16, 1.88, 9.23], [8.1, 10.6, 7.79], [6.53, 6.45, 4.98], [2.71, 8.83, 2.65], [8.46, 5.82, 7.3], [8.81, 8.23, 5.99], [10.06, 6.23, 9.9], [7.7, 3.0, 0.68]], "Ti": [[6.31, 3.26, 1.78], [6.59, 8.21, 10.06], [6.18, 10.03, 7.51], [10.73, 3.17, 4.41], [3.55, 3.24, 4.46], [5.03, 0.42, 10.26], [3.49, 0.62, 6.0], [7.39, 6.07, 3.25], [2.9, 8.74, 7.56], [10.14, 5.96, 8.1], [2.74, 8.62, 4.55], [2.92, 8.44, 10.51], [8.7, 1.68, 10.97], [4.58, 6.47, 5.46], [6.09, 2.39, 7.71], [0.88, 8.57, 2.1]]}}, "density": {"method": "The volume that VASP's r²SCAN+rVV10 gave after the learned potential's quench.", "known_error": "It was 4% from the measured density (root mean square) in 45 oxide glasses and dense films.", "g_per_cm3": 4.27}, "thermal_conductivity": {"method": "Calculated by the harmonic theory of Allen and Feldman, in r²SCAN+rVV10 without spin, by our plane-wave PAW DFT code. That relaxed the cell's atoms again at its volume, to 0.003 eV/Å, and found its force constants by perturbation theory, at 500 eV and Γ. They were interpolated to 4×4×4 wavevectors, with the long-ranged forces of the Born charges. A mode's diffusivity sums its couplings to the others by the heat flux, and we gave that sum's delta function a Gaussian's standard deviation of 1.1 meV, which is four spacings of the lower half of the modes. The modes have Bose–Einstein statistics, and the structure is frozen at every temperature. Anharmonicity, the long free paths of sound waves, any electrons' heat and a film's interfaces are left out.", "known_error": "It usually reads low, and it failed its check on films. For about 55 bulk oxide glasses at room temperature, it gave a median 0.8 of the measured value, and 0.65 to 1.1 for eight in ten. About a quarter of those were measured as diffusivities, which we multiplied by our own heat capacities. For 19 oxide and nitride films the median was 0.8 too, but that range was 0.5 to 1.6, and it predicted the changes between one laboratory's films no better than assuming none. In–Zn and In–Ga–Zn oxides read 0.45 to 0.75, and no oxide of Hf or Zr could be checked. Other temperatures are nearly unchecked, and the cold values can be much lower still, as Si₃N₄'s was at 100 K.", "cautions": ["Some of these results are doubtful; see the notes after them."], "at_300_k_w_per_m_k": 1.01, "along_x_y_and_z_at_300_k_w_per_m_k": [1.03, 0.938, 1.04], "by_temperature_w_per_m_k": {"100 K": 0.492, "150 K": 0.689, "200 K": 0.83, "250 K": 0.931, "300 K": 1.01, "400 K": 1.1, "500 K": 1.16, "600 K": 1.19}, "notes_on_the_results": {"cautions": ["In this cell, some interpolated modes away from Γ are imaginary, and are left out."]}}, "dielectric_response": {"method": "Perturbation theory in r²SCAN+rVV10 by our DFT code, on a shifted 2×2×2 mesh, with the ions' part from the harmonic modes at Γ. One soft mode can dominate that part in a cell.", "known_error": "These weren't themselves checked against measurements. In 356 oxide cells both constants were a median 2% above those of a method in VASP, whose static constant erred by about 25% against measured oxides. That one was 1.6 to 1.8 times too high for five of nine films with much La or Zr, and only 0.4 to 0.6 of the four highest measured constants, those of Nb₂O₅, SrTa₂O₆, LaLuO₃ and a bismuth borate.", "electronic_dielectric_constant": 5.21, "static_dielectric_constant": 33.3, "mean_born_charges_e": {"Nb": 6.58, "O": -2.66, "Ti": 5.41}}, "run_times": ["r²SCAN+rVV10 relaxation, perturbation theory with a field and Allen–Feldman sums in our DFT code (104 atoms): 815 s on 16 vCPUs (Intel Xeon)."]}